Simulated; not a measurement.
{"formula": "TlMnInBr6", "space_group": "P-31c", "property": "effective masses", "method": {"name": "r²SCAN+U+rVV10 without spin–orbit coupling or phonons, as the bare bands' conductivity masses, averaged over each edge's carriers at 300 K", "program": "The DFT code and BoltzTraP2 26.3.1", "known_error": "We have no test on magnets, whose masses depend strongly on the functional and the U."}, "notes": ["A carrier's mass is the harmonic mean over directions.", "The distance to the next band is the least at one k-point, among the states within 0.1 eV of the edge.", "The masses are averaged over magnetic domains.", "Spin–orbit coupling on its heavy atoms can change the masses markedly.", "The moments are held in their order, which a real crystal may have lost at 300 K. Another order, even of nearly the same energy, can halve or double a heavy mass.", "These masses can depend strongly on the U, and with the same U two codes differed by a quarter in one of our tests. Real carriers in such a crystal may hop as small polarons, which are left out.", "The remaining notes are on the crystal's structure and ground state.", "In our tests on five chlorides and bromides, the gap in r²SCAN with a U was up to 1.5 eV too narrow.", "r²SCAN+U+rVV10 can choose the wrong magnetic order, or give one to a crystal that really has none."], "structure": {"cell": {"a": 6.947, "c": 14.13}, "sites": [["Tl", "2b", 0, 0, 0], ["Mn", "2c", "1/3", "2/3", 0.25], ["In", "2d", "2/3", "1/3", 0.25], ["Br", "12i", -0.0002, 0.3711, 0.1399]], "relaxed_in": "r²SCAN+U+rVV10 (U = 1.7 eV on Mn)", "starting_structure": "a calculated one from the Alexandria database"}, "values": {"electron_mass_mₑ": 0.94, "electron_masses_by_direction_mₑ": {"in the ab plane": 0.97, "along c": 0.89}, "electron_density_of_states_mass_mₑ": 0.83, "effective_density_of_conduction_states_at_300_K_per_cm3": 1.9e+19, "distance_to_the_next_conduction_band_of_its_spin_eV": 0.06, "hole_mass_mₑ": 1.3, "hole_masses_by_direction_mₑ": {"in the ab plane": 1.7, "along c": 0.94}, "hole_density_of_states_mass_mₑ": 2.2, "effective_density_of_valence_states_at_300_K_per_cm3": 8.4e+19, "distance_to_the_next_valence_band_of_its_spin_eV": 0.1}, "ground_state": {"method": "r²SCAN+U+rVV10", "program": "dft", "energy_above_hull_meV_per_atom": 31, "magnetic_order": "antiferromagnetic"}, "notes_on_the_results": {"notes": ["The magnetic cell is twice as large as the crystal's primitive cell. That folds the bands, so the next band can be the same one, brought from another wavevector."]}, "run_times": {"this_property": ["r²SCAN+U+rVV10 single point with band energies, 10 runs (36 atoms, 54 k-points, spin-polarised): from 32 s (bands at 1 k-point) to 7.5 min (bands at 160 k-points) on 16 vCPUs, summing to 43 min.", "BoltzTraP2, band interpolation and Boltzmann transport (36 atoms, 18 bands, 463 irreducible k-points): 11 s on 4 vCPUs (AMD EPYC).", "Together these used 12 vCPU-hours."]}}